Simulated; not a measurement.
{"formula": "FrNaCl2", "space_group": "P4/nmm", "property": "electric field gradients and quadrupole couplings", "method": {"name": "r²SCAN+rVV10", "program": "dft", "known_error": "In our tests on 74 crystals, 83 quadrupole couplings of various elements lay typically 10% from the measured ones, and within 25% four times in five, though small ones can be far off."}, "notes": ["The gradients are for atoms at rest. Vzz is the tensor's principal value of largest size. A coupling is the size of eQVzz/h, for the isotope's tabulated quadrupole moment Q (Stone, IAEA, INDC(NDS)-0833, 2021). A site's number counts its element's sites in the structure's order.", "We haven't compared a gradient at Fr with measurement, so the known error doesn't cover it.", "The values leave out spin–orbit coupling.", "The remaining notes are on the crystal's structure and ground state.", "Nearly all the compounds of Fr from which the hull is built are copies of like elements' compounds, so a missing competing phase is likelier than usual.", "The gap of a halide in r²SCAN+rVV10 is typically 25 to 35% too narrow, by our tests."], "values": {"sites": {"Fr": {"Vzz_1e21_V_per_m2": 3.24, "asymmetry": 0.0}, "Na": {"Vzz_1e21_V_per_m2": 0.142, "asymmetry": 0.0, "isotope": "23Na", "quadrupole_coupling_size_MHz": 0.356, "highest_NQR_line_MHz": 0.178}, "Cl1": {"Vzz_1e21_V_per_m2": 0.72, "asymmetry": 0.0, "Vzz_axis": "along c", "isotope": "35Cl", "quadrupole_coupling_size_MHz": 1.43, "highest_NQR_line_MHz": 0.713}, "Cl2": {"Vzz_1e21_V_per_m2": 0.52, "asymmetry": 0.0, "Vzz_axis": "along c (towards a neighbouring Na)", "isotope": "35Cl", "quadrupole_coupling_size_MHz": 1.03, "highest_NQR_line_MHz": 0.517}}}, "structure": {"origin_choice": 2, "cell": {"a": 5.131, "c": 9.939}, "sites": [["Fr", "2c", 0.25, 0.25, 0.3047], ["Na", "2c", 0.25, 0.25, 0.9155], ["Cl", "2a", 0.75, 0.25, 0], ["Cl", "2c", 0.25, 0.25, 0.6522]], "relaxed_in": "r²SCAN+rVV10", "starting_structure": "a guess, made by putting other elements into another crystal's structure, with its cell estimated from like compounds, by learned potentials and a fit to DFT's volumes"}, "ground_state": {"method": "r²SCAN+rVV10", "program": "dft", "energy_above_hull_meV_per_atom": 39, "magnetic_order": "none"}, "notes_on_the_results": {"notes": ["By Löwdin's projections, Cl1's p orbital along the axis of Vzz holds 1.94 electrons, and the two across it 1.93 each on average; Cl2's p orbital along the axis of Vzz holds 1.92 electrons, and the two across it 1.94 each on average. These counts move charge from anions to cations, so they compare only between sites with like neighbours, and to about 0.03 electron. In our tests an imbalance of under 0.2 electron followed the gradient poorly."]}, "run_times": {"this_property": ["r²SCAN+rVV10 single point with electric field gradients (8 atoms, 150 k-points): 18 s on 4 vCPUs (Intel Xeon).", "r²SCAN+rVV10 single point (8 atoms, 150 k-points): 25 s on 4 vCPUs (Intel Xeon).", "Together these used 2.9 vCPU-minutes."]}}